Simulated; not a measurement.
{"formula": "TiVWMo", "space_group": "F-43m", "property": "Bader charges", "method": {"name": "r²SCAN, with Bader's analysis of the density", "program": "our DFT code", "known_error": "In our tests on over 100 crystals, our DFT code's and VASP's mean charges of an element differed by 0.01 e in the median, and by about 0.3 e at most, in perchlorates, where our DFT code's match a calculation with all the electrons."}, "notes": ["A Bader charge is not an oxidation state: in a salt it's usually smaller, and in an alloy it also counts how the atoms share the space.", "Our own script averages the atoms' charges, and gives any maximum of the density on a bond between two like atoms of a non-metal or metalloid to those atoms.", "Electrons between the atoms, as in an electride, count as an atom's unless the density has a maximum there.", "The values leave out spin–orbit coupling.", "The remaining notes are on the crystal's structure and ground state.", "r²SCAN can give a metal moments that are too large, or that the real one lacks, and can choose the wrong order."], "caution": "The crystal's structure or ground state is in some doubt; see the notes after the results.", "structure": {"cell": {"a": 6.267}, "sites": [["Ti", "4a", 0, 0, 0], ["V", "4c", 0.25, 0.25, 0.25], ["W", "4b", 0.5, 0.5, 0.5], ["Mo", "4d", 0.75, 0.75, 0.75]], "relaxed_in": "r²SCAN", "starting_structure": "a calculated one from the Alexandria database"}, "values": {"mean_charges_e": {"Ti": 1.16, "V": 0.54, "W": -1.0, "Mo": -0.7}, "mean_basin_volumes_Å3": {"Ti": 10.2, "V": 11.9, "W": 20.8, "Mo": 18.6}}, "ground_state": {"method": "r²SCAN", "program": "our DFT code", "energy_above_hull_meV_per_atom": 30, "magnetic_order": "antiferromagnetic"}, "notes_on_the_results": {"notes": ["The remaining notes are on the crystal's structure and ground state.", "In its magnetic order, a distortion strains the crystal by up to 0.4%, which is averaged out in the structure that is given."]}, "run_times": {"this_property": ["Our DFT code, r²SCAN single point with Bader charges (8 atoms, 1,728 k-points, spin-polarised): 36 s on 16 vCPUs (Intel Xeon)."]}}